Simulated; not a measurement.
{"formula": "YB6", "space_group": "Pm-3m", "property": "relaxed structure and ground state", "method": {"name": "LAK", "program": "VASP 6.6.1", "in_general": "The crystal is relaxed with density functional theory in VASP, a plane-wave PAW code, using LAK, a meta-GGA functional, with spin. DFT starts from a learned potential's guess (PET-MAD or PET-OMat) where that lies near the starting structure, and from the starting structure too where the guess goes far. A few collinear magnetic orders are tried wherever a moment survives, and the relaxation keeps the starting symmetry unless such an order lowers it. All this is at 0 K, for perfectly ordered crystals, without zero-point energy, spin–orbit coupling, a Hubbard U or long-range dispersion forces. VASP gives the energies, forces and stresses, and our own optimiser moves the atoms and the cell, with the stress corrected for the finite cutoff."}, "structure": {"cell": {"a": 4.101}, "sites": [["Y", "1a", 0, 0, 0], ["B", "6f", 0.1991, 0.5, 0.5]], "relaxed_in": "LAK", "starting_structure": "a calculated one from the Materials Project", "before_relaxation": {"space_group": "Pm-3m", "cell": {"a": 4.09}, "sites": [["Y", "1a", 0, 0, 0], ["B", "6f", 0.1989, 0.5, 0.5]]}}, "values": {"volume_Å3_per_atom": 9.85, "density_g_per_cm3": 3.7, "formation_energy_eV_per_atom": -0.426, "band_gap_eV": 0.0, "magnetic_order": "none"}, "notes_on_the_results": {"notes": ["Relaxed YB₆: space group Pm-3m, 7 atoms in the primitive cell, 9.85 Å³ per atom, 3.70 g/cm³", "Neighbours: Y has 24 B at 3.01 Å. B has 5 B (1 at 1.63 and 4 at 1.74 Å) and 4 Y at 3.01 Å.", "Formation energy: −0.426 eV per atom, from hcp Y (space group P6_3/mmc, ferromagnetic in LAK, unlike the real metal) and α-rhombohedral B (space group R-3m).", "Magnetism: no moments survive from a start with parallel spins.", "Band gap (LAK): none, so it is a metal. The density of states at the Fermi level, averaged over about 0.1 eV, is 0.11 per eV per atom."]}, "run_times": {"this_calculation": ["VASP, LAK single point, 2 runs (7 atoms): 41 s (686 k-points) and 47 s (5×5×5 k-mesh, spin-polarised, light settings) on 4 vCPUs.", "The learned potential PET-OMat, finite-difference Hessian to precondition DFT's relaxation (7 atoms): 5 s on 4 vCPUs (AMD EPYC).", "VASP, LAK relaxation (7 atoms, 500 k-points, 3 steps): 80 s on 4 vCPUs (Intel Xeon).", "VASP, LAK single point with band energies (7 atoms, 686 k-points, bands at 78 k-points): 89 s on 4 vCPUs (Intel Xeon).", "Together these used 17 vCPU-minutes."]}}